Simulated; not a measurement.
{"formula": "Cs2BiCuCl6", "space_group": "Fm-3m", "property": "spin–orbit splittings at the band edges", "method": {"name": "r²SCAN with spin–orbit coupling", "program": "dft", "known_error": "In our tests on 11 semiconductors with no atom heavier than tellurium, r²SCAN's split-off energies were typically 5% under the measured ones (in Carrier and Wei, arXiv:cond-mat/0403409), while its gaps are usually too narrow, and its spin splittings have had only one test against measurement (Sakano et al., arXiv:1205.3005)."}, "notes": ["The bands, and so the gap, were made self-consistent with spin–orbit coupling, with no atom moved.", "The crystal has an inversion, which with time reversal keeps every level twofold, so no band's spins are split.", "The remaining notes are on the crystal's structure and ground state.", "r²SCAN binds monovalent Cu in halides too weakly against divalent Cu and the metal, by 0.3 to 0.5 eV for each Cu atom in our tests against measurement. So it makes the real CuCl, CuBr and CuI unstable, and halides with less Cu too stable.", "r²SCAN+rVV10 puts Cu's and Ag's filled d levels too high, so such a compound's gap is typically 1 to 2 eV too narrow, and can close.", "With spin–orbit coupling a gap in r²SCAN+rVV10 is usually too narrow, so it needn't be nearer the real one than the gap without."], "values": {"r²SCAN_gap_without_the_coupling_eV": 1.18, "r²SCAN_gap_with_the_coupling_eV": 0.81, "valence_top_at": "X", "conduction_bottom_at": "Γ", "valence_spin_splitting_meV": 0, "valence_spin_splitting_coefficient_α_eV_Å": 0, "conduction_spin_splitting_meV": 0, "conduction_spin_splitting_coefficient_α_eV_Å": 0}, "structure": {"cell": {"a": 10.408}, "sites": [["Cs", "8c", 0.25, 0.25, 0.25], ["Bi", "4a", 0, 0, 0], ["Cu", "4b", 0.5, 0.5, 0.5], ["Cl", "24e", 0.261, 0, 0]], "relaxed_in": "r²SCAN+rVV10", "starting_structure": "a calculated one from the Materials Project"}, "ground_state": {"method": "r²SCAN+rVV10", "program": "dft", "energy_above_hull_meV_per_atom": 2, "magnetic_order": "none"}, "notes_on_the_results": {"notes": ["Without the coupling, the conduction edge at L has three levels within 2.03 eV. With it, the second pair of levels there lies 2.04 eV higher than the first, and the third 2.91 eV higher. The closest fit to one threefold level has a split-off energy of 1.62 eV. That doesn't count as a value, since levels so far apart may be unrelated, and fit by chance.", "Without the coupling, the valence edge isn't a threefold level that lies clear of the other bands, so it gets no split-off energy."]}, "run_times": {"this_property": ["r²SCAN single point, 2 runs (10 atoms): 6 s (3×3×3 k-mesh) and 6 s (5×5×5 k-mesh) on 4 vCPUs.", "r²SCAN single point with band energies, 2 runs (10 atoms, 3×3×3 k-mesh): 8 s (bands at 6 k-points) and 11 s (bands at 22 k-points) on 4 vCPUs (Intel Xeon).", "r²SCAN+SOC single point with band energies (10 atoms, 3×3×3 k-mesh, with a search for the band edges over many further k-points): 10 s on 16 vCPUs (Intel Xeon).", "Together these used 4.7 vCPU-minutes."]}}